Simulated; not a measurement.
{"material": "amorphous Co₆₅Cr₂₃Hf₁₂", "family": "amorphous magnetic alloys rich in chromium", "design": {"base": "Co", "second": "Cr", "second_percent": 23, "third": "Hf", "third_percent": 12, "fourth": null, "fourth_percent": 0}, "nominal_atomic_percent": {"Co": 65.0, "Cr": 23.0, "Hf": 12.0}, "method": "One cell of this glass, which learned potentials quenched from the melt and DFT then relaxed. One cell's values scatter about the glass's. So fast a quench leaves more disorder than a real glass has, and the composition may really crystallise or unmix. VASP then calculated the cells in r²SCAN at one k-point, with collinear spin from a ferromagnetic start. A cell counts as relaxed if no force is over 0.15 eV/Å. A learned potential proposes how the ions follow a strain, and directions in which it slides are pinned. That can leave one cell's modulus a fifth too high. The moduli are Voigt's averages, an upper bound. Neighbours are counted within the mean of their solid-angle shells, and their means are over the atoms. The mean bond length averages each kind of bond's median. The formation energy is from the elements' crystals and molecules, whose runs had their own cutoff and k-meshes, with no correction.", "check_against_measurements": {"summary": "No magnetisation of this sort of alloy was compared with measurement. The spins were held collinear, and each calculation started from a ferromagnet. No other arrangement was tried, so this may not be even the calculation's own lowest state. A real alloy of this sort may be non-collinear, a spin glass or not ferromagnetic at all, so its magnetisation may be far lower, and its density and stiffness may differ with that. Two iron alloys with only 5% Cr came out 0.31 and 0.35 T above their measured magnetisations, and two glasses with Cr and Mo about a quarter too soft.", "properties": {}}, "caution": "Some of these results are doubtful; see the notes after them.", "atoms_in_the_cell": {"Co": 64, "Cr": 23, "Hf": 12}, "density_g_per_cm3": 9.378, "mean_coordination": 12.505, "mean_bond_length_angstrom": 2.639, "formation_energy_ev_per_atom": 0.143, "failures": ["It gave no elastic constants. The learned potential, which proposes the ions' moves, kept sliding into other minima.", "The run was lost."], "structure_from_the_learned_potential": {"cubic_cell_side_angstrom": 10.731, "positions_angstrom": {"Co": [[4.817, 5.449, 8.611], [6.388, 10.229, 0.201], [3.597, 3.032, 2.46], [2.942, 5.235, 3.808], [0.953, 0.338, 0.997], [1.84, 1.46, 3.262], [8.129, 10.141, 4.995], [6.74, 8.082, 4.724], [9.02, 7.502, 9.336], [2.746, 5.008, 1.294], [3.468, 8.377, 5.946], [1.326, 6.372, 2.358], [10.081, 5.292, 9.376], [4.058, 3.411, 10.649], [9.221, 1.32, 8.347], [3.805, 3.234, 8.16], [7.65, 3.61, 1.738], [10.645, 7.066, 0.448], [1.481, 3.047, 7.561], [8.673, 6.297, 5.147], [7.217, 5.88, 3.405], [3.726, 7.22, 2.311], [3.355, 0.056, 5.265], [0.309, 8.486, 2.763], [7.67, 0.182, 7.108], [1.7, 2.763, 1.042], [10.727, 4.668, 1.021], [1.195, 7.609, 6.4], [2.911, 1.166, 7.463], [6.311, 4.832, 10.41], [9.785, 6.686, 7.15], [10.128, 10.608, 6.215], [7.451, 3.846, 5.035], [7.986, 1.182, 1.239], [1.241, 9.641, 4.903], [5.891, 2.564, 3.302], [2.297, 2.042, 9.646], [0.511, 5.966, 4.696], [2.359, 10.447, 9.521], [6.413, 5.963, 5.845], [4.199, 6.46, 10.726], [0.686, 7.289, 8.845], [6.102, 9.851, 8.492], [9.706, 4.252, 5.854], [7.104, 1.197, 9.479], [2.421, 9.878, 2.842], [1.355, 3.86, 5.378], [5.467, 7.632, 7.128], [0.889, 5.344, 7.229], [4.518, 9.436, 1.577], [10.541, 2.505, 4.203], [4.028, 9.947, 7.637], [0.175, 9.479, 9.795], [9.694, 0.732, 10.552], [8.472, 8.259, 3.248], [6.225, 7.719, 2.01], [4.494, 9.104, 3.891], [8.37, 9.838, 9.185], [4.314, 9.383, 10.087], [9.787, 6.452, 2.801], [4.578, 1.049, 9.562], [5.641, 3.875, 6.75], [0.646, 0.878, 8.299], [5.197, 4.532, 4.479]], "Cr": [[6.379, 1.459, 5.299], [9.923, 8.344, 5.151], [1.198, 3.961, 2.981], [10.058, 2.446, 1.705], [7.564, 2.666, 7.385], [4.858, 6.861, 4.289], [8.914, 1.832, 5.722], [10.047, 8.972, 7.682], [5.779, 1.984, 0.92], [8.172, 2.033, 3.484], [8.39, 3.157, 10.171], [1.628, 9.728, 7.252], [1.129, 1.317, 5.837], [0.004, 2.802, 9.997], [5.942, 3.149, 9.057], [9.998, 3.527, 7.925], [4.282, 0.797, 3.095], [2.227, 7.667, 4.105], [7.768, 8.359, 6.982], [3.379, 0.913, 0.994], [9.243, 4.336, 3.39], [5.402, 1.297, 7.262], [5.663, 9.859, 5.841]], "Hf": [[3.628, 2.656, 5.239], [3.216, 7.657, 8.567], [6.734, 10.298, 2.886], [8.308, 5.894, 0.78], [7.673, 5.394, 8.085], [8.926, 9.068, 0.889], [1.995, 4.92, 9.588], [5.286, 5.001, 1.958], [6.384, 7.69, 9.851], [10.138, 0.058, 3.359], [2.067, 8.442, 0.66], [3.335, 5.578, 6.348]]}}, "structure_relaxed_by_dft": {"cubic_cell_side_angstrom": 10.798, "positions_angstrom": {"Co": [[4.875, 5.487, 8.714], [6.366, 10.396, 0.249], [3.636, 3.102, 2.484], [3.042, 5.242, 3.783], [1.016, 0.559, 0.693], [1.757, 1.563, 3.135], [8.144, 10.253, 4.962], [6.807, 8.141, 4.725], [9.075, 7.513, 9.43], [2.767, 5.134, 1.312], [3.429, 8.468, 6.036], [1.237, 6.446, 2.308], [10.165, 5.315, 9.386], [4.061, 3.663, 10.677], [9.348, 0.959, 8.45], [3.896, 3.261, 8.141], [7.613, 3.691, 1.91], [10.696, 7.058, 0.361], [1.68, 3.117, 7.661], [8.644, 6.422, 5.203], [7.238, 5.964, 3.44], [3.672, 7.203, 2.207], [3.505, 0.091, 5.58], [0.344, 8.614, 2.572], [7.755, 0.097, 7.119], [1.864, 2.867, 0.983], [0.099, 4.731, 0.946], [1.281, 7.572, 6.501], [2.959, 1.128, 7.644], [6.4, 4.889, 10.498], [9.854, 6.739, 7.117], [10.21, 10.633, 6.156], [7.463, 4.053, 5.074], [7.965, 1.08, 1.279], [1.579, 9.833, 4.817], [5.822, 2.625, 3.137], [2.503, 2.096, 9.757], [0.452, 5.988, 4.829], [2.425, 10.487, 9.634], [6.374, 6.039, 6.005], [4.188, 6.472, 10.741], [0.622, 7.379, 8.88], [6.147, 9.858, 8.543], [9.612, 4.449, 6.008], [7.218, 1.101, 9.47], [2.216, 10.059, 2.621], [1.244, 3.939, 5.477], [5.392, 7.613, 7.311], [0.824, 5.337, 7.347], [4.522, 9.289, 1.577], [10.659, 2.494, 4.244], [4.055, 9.909, 7.801], [0.098, 9.529, 9.944], [9.631, 0.627, 10.717], [8.521, 8.353, 3.339], [6.256, 7.737, 2.128], [4.151, 9.185, 3.868], [8.321, 9.733, 9.346], [4.407, 9.435, 10.138], [9.843, 6.644, 2.875], [4.674, 1.045, 9.556], [5.619, 3.923, 6.725], [0.732, 0.915, 8.566], [5.201, 4.477, 4.449]], "Cr": [[6.428, 1.57, 5.247], [10.241, 8.434, 5.05], [1.214, 4.016, 2.992], [10.067, 2.553, 1.756], [7.714, 2.682, 7.42], [4.824, 6.931, 4.365], [9.074, 1.804, 5.727], [10.057, 9.103, 7.702], [5.944, 2.292, 0.706], [8.158, 1.961, 3.557], [8.489, 3.163, 10.305], [1.586, 9.808, 7.344], [1.162, 1.326, 5.887], [0.101, 2.813, 10.049], [6.024, 3.177, 9.083], [10.154, 3.215, 7.87], [4.232, 0.786, 3.274], [2.218, 7.588, 4.169], [7.792, 8.264, 7.119], [3.571, 0.791, 0.96], [9.373, 4.429, 3.469], [5.421, 1.277, 7.272], [5.729, 9.782, 5.945]], "Hf": [[3.54, 2.698, 5.319], [3.122, 7.69, 8.603], [6.686, 10.338, 2.911], [8.423, 5.862, 0.794], [7.827, 5.375, 8.124], [8.866, 9.035, 0.963], [2.019, 4.959, 9.627], [5.352, 5.102, 1.956], [6.416, 7.656, 9.933], [10.164, 0.074, 3.353], [2.073, 8.452, 0.564], [3.326, 5.621, 6.361]]}}, "notes_on_the_results": {"known_limit": "This method's moduli of metallic glasses are probably too high for r²SCAN, because DFT's stresses are taken along the ions' moves that a learned potential proposes. "}, "run_times": ["melt and quench on the learned potential PET-OMat-S 1.0 (with VASP's single points, to correct its pressure), 4 runs (99 to 101 atoms): 5,826 to 9,080 s each on 16 vCPUs (AMD EPYC, Intel Xeon).", "r²SCAN relaxation in VASP, 4 runs (99 to 101 atoms): 6,085 to 19,343 s each on 16 vCPUs (AMD EPYC, Intel Xeon).", "r²SCAN elastic constants in VASP, with no result: 2,919 s on 16 vCPUs (Intel Xeon).", "r²SCAN elastic constants in VASP (101 atoms): 10,397 s on 16 vCPUs (Intel Xeon).", "a step, with no result as it stopped with an error, 4 runs: 639 to 1,375 s each on 16 vCPUs (AMD EPYC, Intel Xeon)."]}